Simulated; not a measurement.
{"formula": "Cu3VO6", "space_group": "Cmc2_1", "property": "altermagnetism and spin splitting", "method": {"name": "r²SCAN", "program": "dft", "known_error": "Its classing of a given order agreed with a second analysis for all 137 antiferromagnets in our tests, so it is as sure as the calculated order and structure."}, "notes": ["The remaining notes are on the crystal's structure and ground state.", "r²SCAN can choose the wrong magnetic order, or give one to a crystal that really has none."], "caution": "The crystal's structure or ground state is in some doubt; see the notes after the results.", "structure": {"cell": {"a": 7.934, "b": 11.853, "c": 5.303}, "sites": [["Cu", "4a", 0, 0.0074, 0], ["Cu", "8b", 0.181, 0.3916, 0.13], ["V", "4a", 0, 0.3018, 0.5988], ["O", "4a", 0, 0.3374, 0.9235], ["O", "4a", 0, 0.4192, 0.3877], ["O", "8b", 0.1581, 0.0036, 0.7493], ["O", "8b", 0.1693, 0.2247, 0.5321]], "relaxed_in": "r²SCAN", "starting_structure": "a calculated one from the Alexandria database"}, "values": {"is_altermagnet": false, "largest_spin_moment_within_a_sphere_μB": 0.64, "best_other_order_less_best_altermagnet_meV_per_magnetic_atom": -1.1}, "ground_state": {"method": "r²SCAN", "program": "dft", "energy_above_hull_meV_per_atom": 64, "magnetic_order": "antiferromagnetic"}, "notes_on_the_results": {"notes": ["In the calculated order, spins are parallel out to 3.69 Å, and opposed in all of the Cu2–Cu2 pairs at 4.42 Å and in none at 4.68 Å. An element's sites are numbered as they come in the structure. The real crystal's pattern can be another.", "It isn't an altermagnet, since a translation takes one spin's atoms to the other's, which makes the two spins' bands the same at every k-point. Of the orders that were searched, the best altermagnet lies 1.1 meV per magnetic atom higher. That compares the best order of each sort on the structure and k-points of the search's rougher runs, and so leaves out what each gains by relaxing.", "The remaining notes are on the crystal's structure and ground state.", "Without a U, the gap in r²SCAN of a compound with moments on an open d shell can be several times too narrow."]}}